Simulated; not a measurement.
{"material": "ZnO, as a (0001) film at +3% biaxial strain", "wanted": "its permittivity, stiffness and piezoelectric constants", "series": ["Wurtzites, in a cell of 48 formula units, as a film at +3% strain: the host changes", "ZnO, in a cell of 48 formula units, as a film: the strain changes"], "method": "Plane-wave PAW DFT in our DFT code, at 0 K, in a neutral periodic cell of 48 formula units, Zn48O48, with a smooth cutoff centred at 570 eV (510 in HSE06). Structures were searched with the learned potential PET-MAD, and relaxed on the forces of r²SCAN+rVV10. The film is a bulk cell with no surfaces, whose plane is held at this strain from the same composition's stress-free wurtzite phase (positive is tensile). Its height is free. Values in r²SCAN, PBEsol and LDA are each relaxed again in that functional, on its own lattice. Gaps are between the last filled and the first empty level on four k-points that include Γ, after a search for lower electronic states, and HSE06's are on the r²SCAN+rVV10 structures. Optical permittivities and Born charges are by perturbation theory, on k-points that our DFT code refines. The ions' harmonic response, the stiffness and the Berry phases are by finite differences on a shifted 2×2×2 k-mesh.", "definitions": "Permittivities are relative and at fixed strain, stiffnesses are at fixed field, and piezoelectric constants are the proper ones. All are those of one domain, with no part from moving walls, hopping defects or a change of phase. Axis 3 is c, from a cation to the anion that it bonds along c, and the tensors are averaged about it. d33f = e33/C33 and e31f = e31 − e33·C13/C33 are a clamped film's, kt² = e33²/(e33² + ε₀·ε33·C33), and the sound speed is the longitudinal one at open circuit. Stiffnesses are the slopes of the stress in the strained state, and C13 is that of σ3. The effective polar frequency is that at which one vibration with all the Born charges' strength would give the ions' part of the permittivity. The shifts are means along axis 3, for a field or a strain along it, and linearity is tested only there. Coordinations are Hoppe's effective ones.", "known_errors": ["Mean errors of r²SCAN+rVV10 against measurements at room temperature, with marks that were set beforehand: undoped wurtzites' stiffness, 5% on 15 values (mark 10%); undoped wurtzites' piezoelectric constants, 17% on 6 values (mark 20%); undoped wurtzites' static permittivity, 8% on 5 values (mark 15%); d33 in wurtzite alloys other than AlScN, 57% on 4 values (mark 30%), which misses; their gain in d33, 37% on 6 changes with doping (mark 50%); wurtzites' optical permittivity, 12% on 11 values (mark 10%) and 37% on 5 changes with doping (mark 50%), which misses.", "For ZnO and its alloys alone, the sizes were off by these amounts: static permittivity +12 to +18% (2 values); constants e +9 to +43% (3 values); constants d +71 to +122% (2 values); stiffness −19 to +14% (5 values); optical permittivity +13 to +20% (7 values).", "Most alloys' measured values are films' or resonators', and laboratories differ by up to about half, so that error may not all be the method's. Strained films, GaN's piezoelectric constants and hosts other than AlN, GaN and ZnO weren't checked against measurements.", "Against denser k-meshes, in three alloys, the semilocal permittivities, stiffnesses and e33 moved by 0.2% at most, and the shears' e by under 2%.", "In 8 polar cells VASP, along our DFT code's patterns of shifts, differed on average by 12.6% in the ions' part of ε33, 1.2% in e33 and 0.3% in C33.", "In 12 nitride alloys, the standard deviation between two or three quasi-random arrangements was 0 to 8% in e33, 1 to 12% in d33f and 0 to 5% in ε33."], "phases": {"wurtzite": {"static_permittivity_33": {"r²SCAN+rVV10": 10.43, "r²SCAN": 10.49, "PBEsol": 11.67, "LDA": 10.9}, "static_permittivity_11": {"r²SCAN+rVV10": 9.34, "r²SCAN": 9.49, "PBEsol": 10.77, "LDA": 10.02}, "optical_permittivity_33": {"r²SCAN+rVV10": 4.41, "r²SCAN": 4.36, "PBEsol": 5.27, "LDA": 5.05}, "optical_permittivity_11": {"r²SCAN+rVV10": 4.46, "r²SCAN": 4.41, "PBEsol": 5.36, "LDA": 5.14}, "e33_C_per_m2": {"r²SCAN+rVV10": 1.83, "r²SCAN": 1.77, "PBEsol": 1.71, "LDA": 1.79}, "e31_C_per_m2": {"r²SCAN+rVV10": -0.44, "r²SCAN": -0.38, "PBEsol": -0.37, "LDA": -0.43}, "e15_C_per_m2": {"r²SCAN+rVV10": -0.41, "r²SCAN": -0.38, "PBEsol": -0.39, "LDA": -0.42}, "d33f_pm_per_V": {"r²SCAN+rVV10": 11.49, "r²SCAN": 11.07, "PBEsol": 10.74, "LDA": 10.22}, "e31f_C_per_m2": {"r²SCAN+rVV10": -1.66, "r²SCAN": -1.52, "PBEsol": -1.42, "LDA": -1.56}, "thickness_coupling_kt2_percent": {"r²SCAN+rVV10": 18.6, "r²SCAN": 17.5, "PBEsol": 15.1, "LDA": 15.9}, "C33_GPa": {"r²SCAN+rVV10": 160, "r²SCAN": 160, "PBEsol": 159, "LDA": 175}, "C11_GPa": {"r²SCAN+rVV10": 202, "r²SCAN": 200, "PBEsol": 192, "LDA": 212}, "C12_GPa": {"r²SCAN+rVV10": 118, "r²SCAN": 112, "PBEsol": 106, "LDA": 121}, "C13_GPa": {"r²SCAN+rVV10": 107, "r²SCAN": 103, "PBEsol": 98, "LDA": 110}, "C44_GPa": {"r²SCAN+rVV10": 44, "r²SCAN": 45, "PBEsol": 42, "LDA": 43}, "sound_speed_along_c_km_per_s": {"r²SCAN+rVV10": 5.9, "r²SCAN": 5.89, "PBEsol": 5.8, "LDA": 5.98}, "gap_eV": {"r²SCAN+rVV10": 1.23, "r²SCAN": 1.28, "PBEsol": 0.74, "LDA": 0.83, "HSE06": 2.57}, "lattice_constants_A": {"r²SCAN+rVV10": [3.322, 5.02], "r²SCAN": [3.333, 5.036], "PBEsol": [3.326, 5.047], "LDA": [3.283, 4.984]}, "what_explains_them_in_r²SCAN+rVV10": {"c_over_a": 1.511, "mean_u": 0.397, "least_and_most_buckling_of_a_column_A": [0.52, 0.52], "volume_per_cation_site_A3": 23.99, "density_g_per_cm3": 5.632, "by_element": {"Zn": {"coordination": 4.0, "bond_A": 1.988, "bader_charge_e": 1.29, "born_charge_11_33_e": [2.13, 2.13], "shift_against_O_pm_per_MV_per_cm": 0.38, "shift_against_O_pm_per_percent_of_strain": 1.7}, "O": {"coordination": 4.0, "bond_A": 1.988, "bader_charge_e": -1.29, "born_charge_11_33_e": [-2.13, -2.13]}}, "mean_stress_in_the_plane_GPa": 6.1, "effective_polar_frequency_11_33_per_cm": [385, 346], "ions'_part_of_the_permittivity_33": {"linear": 6.02, "between fields of ±1 MV/cm": 6.03}, "with_the_ions_clamped": {"e33_C_per_m2": -0.57, "C33_GPa": 268}, "ions'_part_of_e33_C_per_m2": {"linear": 2.41, "between strains of ±0.5%": 2.41}}}}, "changes": {"from": "ZnO, as a (0001) film at 0% biaxial strain", "the wurtzite phase's static permittivity along c": {"r²SCAN+rVV10": 0.91, "r²SCAN": 0.84, "PBEsol": 0.8, "LDA": 0.79, "methods_agree_on_the_sign": "yes"}, "the wurtzite phase's e33, in C/m²": {"r²SCAN+rVV10": 0.5, "r²SCAN": 0.51, "PBEsol": 0.47, "LDA": 0.47, "methods_agree_on_the_sign": "yes"}, "the wurtzite phase's d33 with its plane clamped, in pm/V": {"r²SCAN+rVV10": 5.54, "r²SCAN": 5.37, "PBEsol": 5.0, "LDA": 4.7, "methods_agree_on_the_sign": "yes"}, "the wurtzite phase's thickness coupling kt², in %": {"r²SCAN+rVV10": 10.0, "r²SCAN": 9.7, "PBEsol": 8.2, "LDA": 8.4, "methods_agree_on_the_sign": "yes"}, "the wurtzite phase's C33, in GPa": {"r²SCAN+rVV10": -63, "r²SCAN": -61, "PBEsol": -58, "LDA": -64, "methods_agree_on_the_sign": "yes"}}, "r²SCAN+rVV10_structure_of_the_wurtzite_phase": {"cell_A": [[9.967, 0.0, 0.0], [0.0, 11.509, 0.0], [0.0, 0.0, 10.04]], "fractional_positions": {"Zn": "0.0000 0.0000 0.0000; 0.1667 0.2500 0.0000; 0.0000 0.1667 0.2500; 0.1667 0.4167 0.2500; 0.0000 0.0000 0.5000; 0.1667 0.2500 0.5000; 0.0000 0.1667 0.7500; 0.1667 0.4167 0.7500; 0.0000 0.5000 0.0000; 0.1667 0.7500 0.0000; 0.0000 0.6667 0.2500; 0.1667 0.9167 0.2500; 0.0000 0.5000 0.5000; 0.1667 0.7500 0.5000; 0.0000 0.6667 0.7500; 0.1667 0.9167 0.7500; 0.3333 0.0000 0.0000; 0.5000 0.2500 0.0000; 0.3333 0.1667 0.2500; 0.5000 0.4167 0.2500; 0.3333 0.0000 0.5000; 0.5000 0.2500 0.5000; 0.3333 0.1667 0.7500; 0.5000 0.4167 0.7500; 0.3333 0.5000 0.0000; 0.5000 0.7500 0.0000; 0.3333 0.6667 0.2500; 0.5000 0.9167 0.2500; 0.3333 0.5000 0.5000; 0.5000 0.7500 0.5000; 0.3333 0.6667 0.7500; 0.5000 0.9167 0.7500; 0.6667 0.0000 0.0000; 0.8333 0.2500 0.0000; 0.6667 0.1667 0.2500; 0.8333 0.4167 0.2500; 0.6667 0.0000 0.5000; 0.8333 0.2500 0.5000; 0.6667 0.1667 0.7500; 0.8333 0.4167 0.7500; 0.6667 0.5000 0.0000; 0.8333 0.7500 0.0000; 0.6667 0.6667 0.2500; 0.8333 0.9167 0.2500; 0.6667 0.5000 0.5000; 0.8333 0.7500 0.5000; 0.6667 0.6667 0.7500; 0.8333 0.9167 0.7500", "O": "0.0000 0.0000 0.1985; 0.1667 0.2500 0.1985; 0.0000 0.1667 0.4485; 0.1667 0.4167 0.4485; 0.0000 0.0000 0.6985; 0.1667 0.2500 0.6985; 0.0000 0.1667 0.9485; 0.1667 0.4167 0.9485; 0.0000 0.5000 0.1985; 0.1667 0.7500 0.1985; 0.0000 0.6667 0.4485; 0.1667 0.9167 0.4485; 0.0000 0.5000 0.6985; 0.1667 0.7500 0.6985; 0.0000 0.6667 0.9485; 0.1667 0.9167 0.9485; 0.3333 0.0000 0.1985; 0.5000 0.2500 0.1985; 0.3333 0.1667 0.4485; 0.5000 0.4167 0.4485; 0.3333 0.0000 0.6985; 0.5000 0.2500 0.6985; 0.3333 0.1667 0.9485; 0.5000 0.4167 0.9485; 0.3333 0.5000 0.1985; 0.5000 0.7500 0.1985; 0.3333 0.6667 0.4485; 0.5000 0.9167 0.4485; 0.3333 0.5000 0.6985; 0.5000 0.7500 0.6985; 0.3333 0.6667 0.9485; 0.5000 0.9167 0.9485; 0.6667 0.0000 0.1985; 0.8333 0.2500 0.1985; 0.6667 0.1667 0.4485; 0.8333 0.4167 0.4485; 0.6667 0.0000 0.6985; 0.8333 0.2500 0.6985; 0.6667 0.1667 0.9485; 0.8333 0.4167 0.9485; 0.6667 0.5000 0.1985; 0.8333 0.7500 0.1985; 0.6667 0.6667 0.4485; 0.8333 0.9167 0.4485; 0.6667 0.5000 0.6985; 0.8333 0.7500 0.6985; 0.6667 0.6667 0.9485; 0.8333 0.9167 0.9485"}}, "run_times": ["one phase's search with PET-MAD, and its r²SCAN+rVV10 relaxations in our DFT code (96 atoms): 60 s on 4 vCPUs (AMD EPYC).", "one phase's r²SCAN+rVV10 relaxations in our DFT code as a clamped film, with starts and steps from PET-MAD (96 atoms): 53 s on 4 vCPUs (AMD EPYC).", "r²SCAN+rVV10 relaxations and responses to fields and strains, for 1 phase, in our DFT code (96 atoms): 96 s on one H100.", "the phases relaxed again in r²SCAN, in our DFT code, with steps from PET-MAD (96 atoms): 67 s on 4 vCPUs (AMD EPYC).", "r²SCAN relaxations and responses to fields and strains, for 1 phase, in our DFT code (96 atoms): 68 s on one H100.", "the phases relaxed again in PBEsol, in our DFT code, with steps from PET-MAD (96 atoms): 61 s on 4 vCPUs (AMD EPYC).", "PBEsol relaxations and responses to fields and strains, for 1 phase, in our DFT code (96 atoms): 63 s on one H200.", "the phases relaxed again in LDA, in our DFT code, with steps from PET-MAD (96 atoms): 75 s on 4 vCPUs (AMD EPYC).", "LDA relaxations and responses to fields and strains, for 1 phase, in our DFT code (96 atoms): 49 s on one H200.", "HSE06 single points in our DFT code, with a search for lower electronic states (96 atoms): 18 s on one H200."]}